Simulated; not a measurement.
{"formula": "CsCaI3", "space_group": "Pnma", "property": "electronic permittivity and Born charges", "method": {"name": "HSE06 perturbation theory, with the ions held, on the structure from r²SCAN+rVV10", "program": "dft", "known_error": "In our tests of HSE06 on 19 crystals without moments, the electronic permittivity was typically 2% from the measured one, and at worst 35% too low."}, "notes": ["The indices and the reflectance, at normal incidence, hold well below the gap and above the vibrations, and the polarisability is by Clausius and Mossotti's relation. A single permittivity is a mean over directions, and the single index and the reflectance follow from the mean electronic permittivity. The principal indices are listed lowest first, and the birefringence is their spread.", "Tensors have x along a and y in the plane of a and b, and a Born tensor is that of the atom at its site's listed position, with a row for each direction of the field. An element's sites are numbered in the structure's order.", "The structure's stability wasn't tested in HSE06.", "The values leave out spin–orbit coupling.", "The remaining notes are on the crystal's structure and ground state.", "The gap of a halide in r²SCAN+rVV10 is typically 25 to 35% too narrow, by our tests.", "With spin–orbit coupling a gap in r²SCAN+rVV10 is usually too narrow, so it needn't be nearer the real one than the gap without."], "caution": "Some of these results are doubtful; see the notes after them.", "structure": {"cell": {"a": 8.679, "b": 12.232, "c": 8.396}, "sites": [["Cs", "4c", 0.0621, 0.25, 0.4795], ["Ca", "4a", 0, 0, 0], ["I", "4c", 0.5009, 0.25, 0.5619], ["I", "8d", 0.2012, 0.5307, 0.6986]], "relaxed_in": "r²SCAN+rVV10", "starting_structure": "a calculated one from the Materials Cloud three-dimensional crystals database, as copied in the data set Massive Atomic Diversity"}, "values": {"electronic_permittivity": 3.28, "refractive_index": 1.81, "principal_refractive_indices": [1.808, 1.808, 1.813], "birefringence": 0.006, "reflectance_below_the_gap": 0.083, "electronic_polarisability_Å3_per_formula_unit": 22.9, "electronic_permittivity_tensor": [[3.27, 0, 0], [0, 3.29, 0], [0, 0, 3.27]], "born_charges_e": [{"site": "Cs", "mean": 1.31, "tensor": [[1.28, 0, 0.06], [0, 1.35, 0], [0.07, 0, 1.3]]}, {"site": "Ca", "mean": 2.46, "tensor": [[2.49, 0.01, -0.1], [0.04, 2.48, -0.07], [0.1, 0.12, 2.41]]}, {"site": "I1", "mean": -1.26, "tensor": [[-0.83, 0, -0.05], [0, -2.03, 0], [-0.02, 0, -0.92]]}, {"site": "I2", "mean": -1.26, "tensor": [[-1.47, 0.03, 0.54], [0.02, -0.9, -0.03], [0.55, -0.05, -1.4]]}]}, "ground_state": {"method": "r²SCAN+rVV10", "program": "dft", "energy_above_hull_meV_per_atom": 15, "magnetic_order": "none"}, "notes_on_the_results": {"notes": ["Those differ slightly, which adds to the error of any difference between the runs, and can by itself fail a check.", "The field's k-mesh was a little too coarse. So HSE06's response is corrected by two thirds of the change that r²SCAN shows from that mesh to a converged one, since HSE06's electronic permittivity changed by about that share in our tests. Uncorrected, the mean electronic permittivity is 3.23.", "The remaining notes are on the crystal's structure and ground state.", "The crystal lies 15 meV per atom above another structure of this formula, one from the Materials Project in space group Pnma too but with its atoms arranged differently.", "The ground state's band edges weren't searched for again with spin–orbit coupling, so its gap with that may be too wide."]}, "run_times": {"this_property": ["HSE06 single point (20 atoms, 4 k-points): 42 s on 16 vCPUs (Intel Xeon).", "HSE06 DFPT permittivity and Born charges with their ground state (20 atoms, 4 k-points): 23 min on 32 vCPUs (Intel Xeon).", "r²SCAN DFPT permittivity and Born charges with their ground state (20 atoms, 4 k-points): 2.4 min on 16 vCPUs (Intel Xeon).", "r²SCAN DFPT permittivity and Born charges with their ground state (20 atoms, 18 k-points, further k-points of its own for the field's response): 35 s on 16 vCPUs (AMD EPYC).", "Together these used 13 vCPU-hours."]}}